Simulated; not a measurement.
{"formula": "Ca3Mn4Si4", "space_group": "I-43m", "property": "magnetic ground state among collinear orders", "method": {"name": "r²SCAN", "program": "dft", "known_error": "On insulators without a U in our tests, it told rightly whether a magnet has a net moment or is an antiferromagnet in 124 of 135, missed measured ordered moments by 0.4 μB on average, and gave an order to 9 of 22 that really have none. Its competing phases and elements may have used any of our builds. Put on one zero, their energies agreed within 0.13 meV per atom in nine of ten, but about one magnetic run in fifty ended in another state."}, "notes": ["The moments are spins alone, and a site's is that within a sphere whose radius is about 0.4 of its atom's shortest bond."], "caution": "Some of these results are doubtful; see the notes after them.", "structure": {"cell": {"a": 7.584}, "sites": [["Ca", "6b", 0, 0.5, 0.5], ["Mn", "8c", 0.129, 0.129, 0.129], ["Si", "8c", 0.3117, 0.3117, 0.3117]], "relaxed_in": "r²SCAN", "starting_structure": "a calculated one from the Alexandria database"}, "values": {"magnetic_order": "antiferromagnetic", "kind_of_order_is_decided_in_this_method": true, "net_moment_μB_per_formula_unit": 0.0, "site_moments_μB": {"Mn": [3.31, -3.31], "Si": [0.08, -0.08]}, "list_of_orders": [{"order": "the ground state's order (spins opposed in 2/3 of the Mn–Mn pairs at 2.77 Å and 1/3 at 4.60 Å)", "energy_meV_per_magnetic_atom": -18.4}, {"order": "spins opposed in none of the Mn–Mn pairs at 2.77 Å and half at 4.60 Å", "energy_meV_per_magnetic_atom": -5.9}, {"order": "spins opposed in 2/3 of the Mn–Mn pairs at 2.77 Å and half at 4.60 Å", "energy_meV_per_magnetic_atom": -2.1}, {"order": "parallel spins", "energy_meV_per_magnetic_atom": 0}]}, "ground_state": {"method": "r²SCAN", "program": "dft", "energy_above_hull_meV_per_atom": 123}, "notes_on_the_results": {"notes": ["By their coarse meshes of k-points, the list's energies can be several meV off.", "Spins are opposed in 2/3 of the Mn–Mn pairs at 2.77 Å. The spins form (100) layers 2.0 Å apart, two up and two down.", "This is the lowest state found from 19 collinear starts. The list's distances and energies, per Mn, are from rougher runs with fewer k-points, on one structure close to the final one. With the two compared states relaxed and with the full k-points, this state lies 8.3 meV per Mn below parallel spins. The list leaves out further states, from +16.3 up.", "In its magnetic order, a distortion strains the crystal by up to 0.7% and shifts atoms by up to 0.03 Å, which is averaged out in the structure that is given.", "Calculated moments can open a gap as narrow as this crystal's in one that is really a metal, as r²SCAN's do in TaSe₂, though a real gap may also be wider."]}}